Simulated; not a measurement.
{"formula": "BaSrF4", "space_group": "I4_1/amd", "property": "large polarons", "method": {"name": "r²SCAN, by Fröhlich's model and Feynman's solution of it, from the band masses, the Born charges and the vibrations at Γ", "program": "dft", "known_error": "In our tests on six simple semiconductors and halides, the electrons' coupling lay within 20% of the value that follows from measurements in five (listed by Devreese, arXiv:cond-mat/0004497) and was half of it in CuCl (whose measured phonon we took from memory), and holes, edges of d or f bands and compounds of Pb, Bi or Po weren't tested."}, "notes": ["Masses are in electron masses, at the polar phonons' energy from each band edge, and α is the Fröhlich coupling. The model leaves out short-range forces, which can trap a carrier whatever its α.", "Here k is in the reciprocal vectors of the cell that is given.", "The remaining notes are on the crystal's structure and ground state.", "The gap of a halide in r²SCAN is typically 25 to 35% too narrow, by our tests."], "values": {"electron_frohlich_coupling": 3.92, "electron_polaron_binding_meV": 186, "electron_polaron_mass_m_e": 1.3, "hole_frohlich_coupling": null, "hole_polaron_binding_meV": null, "hole_polaron_mass_m_e": null, "mean_longitudinal_polar_phonon_meV": 45}, "structure": {"origin_choice": 2, "cell": {"a": 6.012, "c": 11.922}, "sites": [["Ba", "4a", 0, 0.75, 0.125], ["Sr", "4b", 0, 0.25, 0.375], ["F", "16f", 0.2665, 0, 0]], "relaxed_in": "r²SCAN", "starting_structure": "a calculated one from the Alexandria database"}, "ground_state": {"method": "r²SCAN", "program": "dft", "energy_above_hull_meV_per_atom": 14, "magnetic_order": "none"}, "notes_on_the_results": {"notes": ["ε∞ is 2.22 and ε₀ is 7.30, and 1/ε∞ − 1/ε₀, as a mean over directions, is 0.312. The longitudinal polar modes that screen most lie at about 45 meV.", "Electrons, at Γ: the conductivity mass is 0.52, and α uses ⟨√m⟩² = 0.52. Summed over the polar modes, α is 3.92, and with a mean phonon of 45 meV the length √(ħ/2mω) is 12.8 Å. The polaron is bound by 186 meV, and its mass is 1.3.", "Holes, at the zone-boundary point k = (0.5, 0, 0.5): the conductivity mass is 3.7, and α uses ⟨√m⟩² = 6.1, over 2 bands. Summed over the polar modes, α is 13.44, and with a mean phonon of 45 meV the length √(ħ/2mω) is 3.7 Å. The polaron is bound by 984 meV, and its mass is 5700. With the band's anisotropy, the coupling is taken to add to the polaron's mass as α = 17.47 would in a round band. The bands' mixing, which is left out, would make the polaron heavier. By direction and band, the masses run from about 1.6 to 440 or more, so one mass stands for them only roughly. The polaron's binding and mass are unsure, since so strongly coupled a carrier may well trap itself and hop, which a large polaron's model doesn't describe. None of these numbers for the holes counts as a value, since in some directions their band turns back short of the energy at which its mass is fitted, which can make the conductivity mass several times too light, and since in r²SCAN another valley at a point near k = (0.46, 0.46, 0), or a flat stretch of the band, lies within 0.05 eV of their edge, and the model leaves that out."]}, "run_times": {"this_property": ["r²SCAN DFPT Γ-point phonons, permittivity and Born charges with their ground state (12 atoms, 75 k-points, further k-points of its own for the field's response): 17 s on 16 vCPUs (AMD EPYC).", "r²SCAN single point with band energies, 4 runs (12 atoms, 75 k-points): from 7 s (bands at 11 k-points) to 18 s (bands at 49 k-points) on 4 vCPUs (Intel Xeon), summing to 45 s.", "r²SCAN single point with band energies (12 atoms, 75 k-points, bands at 105 k-points): 6 s on 16 vCPUs (AMD EPYC).", "Together these used 9.1 vCPU-minutes."]}}